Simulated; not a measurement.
{"series": "O between the atoms in 4H-SiC, at each charge, as a scatterer of heat", "what_changes": "the charge", "about": "These values are gathered from the members' own records, and the series may have further members that aren't given here. A pair of members is compared in the methods that have both. The methods disagree on it if two put it in opposite orders, each by more than any stated margin, and it's otherwise too close to tell if one is within that margin. Signs are counted likewise. A percentage is null where the mean size is within the margin. Agreement between methods doesn't show that they're right.", "quantities": [{"quantity": "the thermal resistivity that 1e20 defects per cm³ add at 300 K, in m K/kW", "methods_and_checks": ["Each value is from VASP's force constants in that method, our T-matrix for one defect, and phono3py's Boltzmann equation, with our own sum over the three lowest branches. HSE06 and PBEsol take part of their force constants from r²SCAN, so the three aren't independent. Scattering by free carriers is left out, and for dopants that give them the measured added resistivity is typically four times r²SCAN's. For other impurities r²SCAN's is typically off by a factor of 1.6, either way. Both missed our pass mark of 1.5. Defects nearly always lower the conductivity, so the tally of signs says little here."], "members": [{"member": "a charge of 0", "note": "It's rough in r²SCAN, for a reason that its own record gives.", "r²SCAN": 1.38}, {"member": "a charge of −2", "r²SCAN": 1.54, "HSE06": 1.48, "PBEsol": 1.67}]}, {"quantity": "the fall in the conductivity, as a mean over directions, at 300 K with 1e20 defects per cm³, in per cent", "methods_and_checks": ["Each value is from VASP's force constants in that method, our T-matrix for one defect, and phono3py's Boltzmann equation, with our own sum over the three lowest branches. HSE06 and PBEsol take part of their force constants from r²SCAN, so the three aren't independent. Scattering by free carriers is left out, and for dopants that give them the measured added resistivity is typically four times r²SCAN's. For other impurities r²SCAN's is typically off by a factor of 1.6, either way. Both missed our pass mark of 1.5. Defects nearly always lower the conductivity, so the tally of signs says little here."], "members": [{"member": "a charge of 0", "note": "It's rough in r²SCAN, for a reason that its own record gives.", "r²SCAN": 36.2}, {"member": "a charge of −2", "r²SCAN": 38.8, "HSE06": 40.2, "PBEsol": 40.9}]}]}